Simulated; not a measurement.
{"formula": "KFe3(HAsO4)2(AsO4)2", "space_group": "C2/c", "property": "effective masses", "method": {"name": "r²SCAN+U without spin–orbit coupling or phonons, as the bare bands' conductivity masses, averaged over each edge's carriers at 300 K", "program": "The DFT code and BoltzTraP2 26.3.1"}, "notes": ["A carrier's mass is the harmonic mean over directions.", "The distance to the next band is the least at one k-point, among the states within 0.1 eV of the edge.", "The masses are averaged over magnetic domains.", "The moments are held in their order, which a real crystal may have lost at 300 K. Another order, even of nearly the same energy, can halve or double a heavy mass.", "Values are capped at 50 mₑ. A heavier mass is only rough, and the interpolation's noise can make it far too light.", "These masses can depend strongly on the U, and with the same U two codes differed by a quarter in one of our tests. Real carriers in such a crystal may hop as small polarons, which are left out.", "The remaining notes are on the crystal's structure and ground state.", "A non-collinear magnetic order, of which none was calculated, may be lower.", "In our tests on oxides, the gap in r²SCAN with a U missed measured ones by 0.5 eV on average, and was about as often too wide as too narrow.", "r²SCAN+U can choose the wrong magnetic order, or give one to a crystal that really has none."], "caution": "Some of these results are doubtful; see the notes after them.", "structure": {"cell": {"a": 19.081, "b": 6.603, "c": 11.002, "beta": 100.27}, "sites": [["K", "4e", 0, 0.1602, 0.25], ["Fe", "4c", 0.25, 0.25, 0], ["Fe", "8f", 0.1495, 0.4789, 0.2258], ["H", "8f", 0.0379, 0.2505, 0.6002], ["As", "8f", 0.0783, 0.3397, 0.9487], ["As", "8f", 0.1977, 0.0202, 0.7295], ["O", "8f", 0.0072, 0.1764, 0.9084], ["O", "8f", 0.071, 0.4559, 0.0817], ["O", "8f", 0.0808, 0.4902, 0.337], ["O", "8f", 0.1464, 0.1777, 0.2466], ["O", "8f", 0.1468, 0.2228, 0.6882], ["O", "8f", 0.1486, 0.1846, 0.9655], ["O", "8f", 0.2377, 0.441, 0.14], ["O", "8f", 0.24, 0.476, 0.8642]], "relaxed_in": "r²SCAN+U (U = 2.5 eV on Fe)", "starting_structure": "a measured one from the Crystallography Open Database"}, "values": {"electron_mass_mₑ": "over 50", "electron_masses_by_direction_mₑ": {"at 3° from c": "over 50", "along b": "over 50", "at 3° from the normal to the bc plane": "over 50"}, "electron_density_of_states_mass_mₑ": 14, "effective_density_of_conduction_states_at_300_K_per_cm3": 1.4e+21, "distance_to_the_next_conduction_band_of_its_spin_eV": 0.04, "hole_mass_mₑ": 16, "hole_masses_by_direction_mₑ": {"at 7° from c": 9.1, "along b": 17, "at 7° from the normal to the bc plane": 49}, "hole_density_of_states_mass_mₑ": 8.5, "effective_density_of_valence_states_at_300_K_per_cm3": 6.2e+20, "distance_to_the_next_valence_band_of_its_spin_eV": 0.01}, "ground_state": {"method": "r²SCAN+U", "program": "dft", "energy_above_hull_meV_per_atom": 0, "magnetic_order": "antiferromagnetic"}, "notes_on_the_results": {"notes": ["Electrons: 130 mₑ at 3° from c, 330 along b and 410 at 3° from the normal to the bc plane, with a harmonic mean of 230. Their density-of-states mass, with all bands and valleys, is 14.3 mₑ. At the edge's own wavevector, the next band of its spin lies 0.04 eV higher. Among the states within 0.1 eV of the edge, that vertical distance is no smaller.", "The magnetic cell is twice as large as the crystal's primitive cell. That folds the bands, so the next band can be the same one, brought from another wavevector."], "on_the_method": {"known_error": "We have no test on magnets or on bands as narrow as its electrons' and holes', whose masses depend strongly on the functional and the U, and whose real carriers often hop as small polarons."}}, "run_times": {"this_property": ["r²SCAN+U single point with band energies, 9 runs (104 atoms, 36 k-points, spin-polarised): from 3.5 min (bands at 26 k-points) to 10 min (bands at 108 k-points) on 16 vCPUs, summing to 72 min.", "BoltzTraP2, band interpolation and Boltzmann transport (104 atoms, 66 bands, 130 irreducible k-points): 7 s on 4 vCPUs (AMD EPYC).", "Together these used 19 vCPU-hours."]}}